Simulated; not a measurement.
{"formula": "BaNi9P5", "space_group": "P6_3/mmc", "property": "surface energy and work function", "of": {"face": "(1 0 -1 0)", "terminations": ["half a plane of P, with 2 Ni at 0.58 Å beneath it as cut", "half a plane of P, with 2 Ni at 0.16 Å beneath it as cut"]}, "method": {"name": "r²SCAN on a slab", "program": "dft", "known_error": "In our r²SCAN tests, work functions were 0.2 eV too low on average and up to 0.7 (37 faces of 16 crystals), and five elements' mean surface energies within 21% of measurement; compounds' are untested."}, "notes": ["The slab has no spin, so any moment that Ni would take up at the face is left out.", "The surface stress is rough: in our test on one face of a metal, it went from 0.8 to 1.9 N/m with the mesh and the thickness.", "The cut leaves half of one plane on each side, and a face that ends in a whole plane can have very different values.", "The cut breaks 17.2 Ni–P (2.14 to 2.34 Å), 11.4 Ni–Ni (2.51 to 2.54 Å) and 5.7 Ba–P (3.34 Å) bonds per nm², for the two new faces together.", "The slab's two sides differ, so its energy and stress are their means, and any pair of numbers is in the order of the terminations.", "The slab is bare and stoichiometric. A learned potential (PET-OMat) chose its cut and starting positions, from which r²SCAN relaxed it, with its middle held. A reconstruction may have been missed, and no other thickness was tried."], "caution": "Some of these results are doubtful; see the notes after them.", "values": {"mean_surface_energy_J_per_m2": 1.64, "work_function_eV": [3.36, 4.7], "mean_tensile_surface_stress_averaged_over_directions_N_per_m": 0.6, "outer_atoms_move_out_from_slab_middle_A": [{"P": -0.09}, {"P": -0.19}]}, "structure": {"cell": {"a": 6.469, "c": 10.806}, "sites": [["Ba", "2a", 0, 0, 0], ["Ni", "6h", 0.2033, 0.4066, 0.25], ["Ni", "12k", 0.4643, 0.9286, 0.6077], ["P", "4f", "1/3", "2/3", 0.0609], ["P", "6h", 0.8245, 0.649, 0.25]], "relaxed_in": "r²SCAN", "starting_structure": "a calculated one from the Materials Project", "slab": {"atoms": 60, "thickness_A": 11.2, "surface_cell": {"a": 6.47, "b": 10.81, "gamma": 90.0}}}, "ground_state": {"method": "r²SCAN", "program": "dft", "energy_above_hull_meV_per_atom": 0, "magnetic_order": "none"}, "notes_on_the_results": {"notes": ["Relaxing forms new Ni–P bonds of 2.32 Å in place of severed ones.", "It moves P atoms by up to 1.5 Å, so the values are of a face that has rearranged, and may no longer end as it was cut.", "Another cut of this face gives 1.58 J/m², as the mean of its two sides.", "Another cut of this face gives 1.64 J/m²."]}, "run_times": {"this_property": ["The learned potential PET-OMat, first guess at the structure, which DFT may not use (30 atoms): 8 s on 4 vCPUs (AMD EPYC).", "The learned potential PET-OMat, screening and relaxations of candidate slabs, 4 runs: from 65 s (at most 112 atoms, 1 face) to 3.6 min (at most 152 atoms, 8 faces) on 16 vCPUs (Intel Xeon), summing to 7.8 min.", "r²SCAN relaxation in a fixed cell, 7 runs (cell with vacuum): from 32 s (30 atoms, 36 k-points, 4 steps) to 6.9 min (90 atoms, 18 k-points, 5 steps) on 16 vCPUs (Intel Xeon), summing to 22 min.", "r²SCAN single point, 11 runs: from 33 s (30 atoms, 486 k-points) to 14 min (90 atoms, 45 k-points, cell with vacuum) on 16 vCPUs (Intel Xeon), summing to 43 min.", "Together these used 20 vCPU-hours.", "These runs were for 7 cuts of its faces together."]}}